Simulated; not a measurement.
{"formula": "VCoSi", "space_group": "Pnma", "property": "magnetic ground state among collinear orders", "method": {"name": "r²SCAN", "program": "dft", "known_error": "On insulators without a U in our tests, it told rightly whether a magnet has a net moment or is an antiferromagnet in 124 of 135, missed measured ordered moments by 0.4 μB on average, and gave an order to 9 of 22 that really have none. Its competing phases and elements may have used one too. Put on one zero, their energies agreed within 0.13 meV per atom in nine of ten, but about one magnetic run in fifty ended in another state."}, "notes": ["The moments are spins alone, and a site's is that within a sphere whose radius is about 0.4 of its atom's shortest bond."], "caution": "Some of these results are doubtful; see the notes after them.", "values": {"magnetic_order": "antiferromagnetic", "kind_of_order_is_decided_in_this_method": true, "net_moment_μB_per_formula_unit": 0.0, "site_moments_μB": {"V": [1.05, -1.05], "Co": [0.07, -0.07]}, "list_of_orders": [{"order": "the ground state's order (spins opposed in half of the V–V pairs at 3.08 Å)", "energy_meV_per_magnetic_atom": -43}, {"order": "spins opposed in all of the V–V pairs at 3.08 Å (0.6 μB on V)", "energy_meV_per_magnetic_atom": -4.0}, {"order": "no moments", "energy_meV_per_magnetic_atom": 0}]}, "structure": {"cell": {"a": 5.911, "b": 3.584, "c": 6.75}, "sites": [["V", "4c", 0.022, 0.25, 0.184], ["Co", "4c", 0.143, 0.25, 0.5623], ["Si", "4c", 0.2673, 0.25, 0.8811]], "relaxed_in": "r²SCAN", "starting_structure": "a measured one from the Crystallography Open Database"}, "ground_state": {"method": "r²SCAN", "program": "dft", "energy_above_hull_meV_per_atom": 0}, "notes_on_the_results": {"notes": ["By their coarse meshes of k-points, the list's energies can be several meV off.", "Spins are opposed in half of the V–V pairs at 3.08 Å and in none at 3.58 Å. The spins form alternating (010) layers, 1.8 Å apart.", "This is the lowest state found from 16 collinear starts. The list's distances and energies, per V, are from rougher runs with fewer k-points, on one structure close to the final one. With the two compared states relaxed and with the full k-points, this state lies 29 meV per V below the state without moments.", "Calculated moments can open a gap as narrow as this crystal's in one that is really a metal, as r²SCAN's do in TaSe₂, though a real gap may also be wider."]}}